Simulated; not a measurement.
{"formula": "Cs2TlAgBr6", "space_group": "Fm-3m", "property": "relaxed structure and ground state", "method": {"name": "r²SCAN+D3", "program": "dft", "in_general": "The crystal is relaxed with density functional theory in a plane-wave PAW code, using r²SCAN+D3, with spin. That is r²SCAN, a meta-GGA functional, with the D3(BJ) correction for dispersion forces. DFT starts from a learned potential's guess (PET-MAD or PET-OMat) where that lies near the starting structure, and from the starting structure too where the guess goes far. A few collinear magnetic orders are tried wherever a moment survives, and the relaxation keeps the starting symmetry unless such an order lowers it. All this is at 0 K, for perfectly ordered crystals, without zero-point energy, spin–orbit coupling or a Hubbard U. D3 adds an attraction between pairs of atoms, whose strength goes by their elements and their numbers of neighbours. It is used with Becke–Johnson damping and without its three-body term. D4 has one, but its pair terms differ too, since they depend on charges and have other fitted numbers. In the binding between layers, chains or molecules, that difference outweighed the triples in about half of 38 crystals that we compared. For some elements the pairs' strength can change abruptly with the number of neighbours, which put steps of up to 75 meV per atom in the energies of their measured crystals as we scaled the cells. Such steps turned up with Cr, Mn, Fe, Co, Ni, Ge, Mo, Tc, Ru, Pd, In, Sn, W, Re, Tl and Pb, though seldom with some of them."}, "notes": ["The dispersion term of r²SCAN+D3 can change abruptly with an atom's number of neighbours. As we scaled measured crystals' cells, this put steps of up to 6 meV per atom in the energies of some with Tl. We didn't check this crystal or its elements' references for such a step. One could make its cell and energy wrong."], "values": {"volume_Å3_per_atom": 34.01, "density_g_per_cm3": 5.16, "formation_energy_eV_per_atom": -1.218, "band_gap_eV": 0.0, "magnetic_order": "none"}, "structure": {"cell": {"a": 11.081}, "sites": [["Cs", "8c", 0.25, 0.25, 0.25], ["Tl", "4a", 0, 0, 0], ["Ag", "4b", 0.5, 0.5, 0.5], ["Br", "24e", 0.2517, 0, 0]], "relaxed_in": "r²SCAN+D3", "starting_structure": "a calculated one from the Materials Project", "before_relaxation": {"space_group": "Fm-3m", "cell": {"a": 11.148}, "sites": [["Cs", "8c", 0.25, 0.25, 0.25], ["Tl", "4a", 0, 0, 0], ["Ag", "4b", 0.5, 0.5, 0.5], ["Br", "24e", 0.2515, 0, 0]]}}, "notes_on_the_results": {"notes": ["Relaxed Cs₂TlAgBr₆: space group Fm-3m, 10 atoms in the primitive cell, 34.01 Å³ per atom, 5.16 g/cm³", "Neighbours: Cs has 12 Br at 3.92 Å [CsBr₁₂ cuboctahedron]. Tl has 6 Br at 2.79 Å [TlBr₆ octahedron]. Ag has 6 Br at 2.75 Å [AgBr₆ octahedron]. Br has 1 Ag at 2.75 Å, 1 Tl at 2.79 Å (Ag–Br–Tl 180°) and 4 Cs at 3.92 Å.", "Formation energy: −1.218 eV per atom, from bcc Cs (space group Im-3m), hcp Tl (space group P6_3/mmc), fcc Ag (space group Fm-3m) and solid Br₂ (space group Cmce).", "Magnetism: no moments. No lower state came from starting with parallel spins.", "Band gap (r²SCAN+D3): none, as the valence and conduction bands overlap, by at least 0.18 eV. The density of states at the Fermi level, averaged over about 0.1 eV, is 0.15 per eV per atom."]}, "run_times": {"this_calculation": ["r²SCAN+D3 single point, 5 runs (10 atoms): from 5 s (4×4×4 k-mesh, light settings) to 8 s (7×7×7 k-mesh) on 4 vCPUs (AMD EPYC), summing to 31 s.", "r²SCAN+D3 relaxation (10 atoms, 5×5×5 k-mesh, 4 steps): 8 s on 4 vCPUs (AMD EPYC).", "r²SCAN+D3 single point with band energies, 3 runs (10 atoms, 5×5×5 k-mesh): from 6 s (bands at 15 k-points) to 9 s (bands at 47 k-points) on 4 vCPUs (AMD EPYC), summing to 21 s.", "r²SCAN+D3 single point with band energies (10 atoms, 5×5×5 k-mesh, bands at 97 k-points): 8 s on 16 vCPUs (AMD EPYC).", "s-dftd3, D3 dispersion energies at several volumes (10 atoms): 1 s on 4 vCPUs (AMD EPYC).", "Together these used 6.2 vCPU-minutes."]}}